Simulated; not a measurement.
{"formula": "Zr3O", "space_group": "R32", "property": "plasma frequency and Fermi velocity", "method": {"name": "r²SCAN", "program": "The DFT code and BoltzTraP2 26.3.1", "known_error": "In our tests on 28 metals, its plasma frequencies missed the measured ones by 13% in the median and were mostly too high, most of all in the magnets Fe and FeSn, at 1.7 and 2.6 times the measured."}, "notes": ["BoltzTraP2 interpolated the bands from 1513 irreducible k-points. The sums over the Fermi surface are at 300 K, without spin–orbit coupling. The plasma frequency is Drude's, unscreened. All electrons are taken to have one mean free path λ, which isn't calculated. Correlations that make electrons heavier are left out."], "values": {"plasma_frequency_eV": 1.71, "rms_fermi_velocity_1e5_m_per_s": 2.39, "resistivity_times_mean_free_path_1e-16_ohm_m2": 42.8, "lowest_plasma_frequency_eV": 1.39, "highest_plasma_frequency_eV": 2.2, "resistivity_times_mean_free_path_along_best_axis_1e-16_ohm_m2": 27.5, "resistivity_times_mean_free_path_along_worst_axis_1e-16_ohm_m2": 59.3}, "structure": {"cell": {"a": 5.654, "c": 31.167}, "sites": [["Zr", "9d", 0.3402, 0, 0], ["Zr", "9e", 0.3426, 0, 0.5], ["Zr", "18f", 0.0011, 0.6592, 0.0836], ["O", "6c", 0, 0, 0.2085], ["O", "6c", 0, 0, 0.3748]], "relaxed_in": "r²SCAN", "starting_structure": "a calculated one from the Materials Project"}, "ground_state": {"method": "r²SCAN", "program": "dft", "energy_above_hull_meV_per_atom": 0, "magnetic_order": "none"}, "notes_on_the_results": {"notes": ["The plasma frequency is 1.39 eV in the ab plane and 2.20 along c, with a root mean square of 1.71.", "The resistivity times λ is 59.3 × 10⁻¹⁶ Ω m² in the ab plane and 27.5 along c, with a harmonic mean of 42.8."]}, "run_times": {"this_property": ["r²SCAN single point with band energies, 9 runs (16 atoms, 196 k-points): from 11 s (bands at 35 k-points) to 4.9 min (bands at 1,513 k-points) on 16 vCPUs, summing to 12 min.", "BoltzTraP2, band interpolation and Boltzmann transport, 5 runs (16 atoms, 11 bands): from 3 s (35 irreducible k-points) to 17 s (1,513 irreducible k-points) on 4 vCPUs (Intel Xeon), summing to 31 s.", "Together these used 3.2 vCPU-hours."]}}